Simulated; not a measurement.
{"material": "amorphous Si₅₀Se₅₀", "nominal_atomic_percent": {"Se": 50.0, "Si": 50.0}, "how_its_cells_were_made": "A learned potential (a NEP) cooled 6 melts of about 100 atoms (starting temperature 1200 K) at 0.7 K/ps, under 0.3 GPa, and another, PET-MAD, annealed them. VASP, in r²SCAN+rVV10 without spin, then relaxed each glass's atoms and volume at 0 K. The melts were cooled under a load, which was chosen to bring six trial glasses near their measured densities. So fast a quench leaves more disorder than a real glass has, and the composition may really crystallise or unmix.", "cell": "Number 5 of 6. One cell's values scatter about the glass's.", "atoms_in_the_cell": {"Se": 50, "Si": 50}, "structure": {"method": "A learned potential's quench, last relaxed in r²SCAN+rVV10 by our DFT code.", "cubic_cell_side_angstrom": 13.812, "positions_angstrom": {"Se": [[8.32, 4.88, 0.81], [2.6, 3.71, 7.98], [11.66, 11.13, 13.46], [9.29, 2.92, 7.13], [4.19, 10.01, 0.21], [2.71, 12.88, 11.95], [0.35, 4.6, 0.27], [0.56, 12.11, 1.57], [5.31, 6.65, 8.05], [13.32, 9.64, 3.74], [10.63, 6.86, 5.34], [7.54, 12.54, 1.57], [12.15, 5.41, 8.17], [1.16, 9.69, 12.07], [4.59, 4.86, 5.18], [4.3, 3.96, 13.61], [0.24, 3.06, 10.45], [0.83, 8.45, 8.14], [7.96, 3.11, 4.02], [3.61, 1.11, 5.43], [7.99, 9.05, 0.16], [5.7, 3.57, 10.21], [10.91, 3.82, 12.4], [9.49, 1.3, 1.33], [9.16, 9.59, 3.49], [7.54, 10.5, 6.78], [6.08, 7.34, 3.3], [13.03, 6.32, 11.15], [4.08, 11.72, 6.88], [6.62, 0.93, 7.16], [2.84, 6.18, 10.73], [11.4, 13.06, 3.23], [3.01, 8.82, 5.49], [2.24, 1.16, 1.47], [7.49, 1.04, 12.49], [8.91, 7.39, 8.55], [1.2, 3.56, 4.45], [5.66, 1.37, 2.06], [11.2, 7.25, 0.42], [2.85, 7.0, 0.32], [5.78, 9.85, 10.72], [3.03, 0.66, 8.93], [11.69, 10.59, 6.28], [13.1, 13.14, 9.64], [0.29, 6.7, 2.95], [12.98, 1.15, 13.48], [0.71, 12.95, 5.33], [11.39, 4.13, 2.47], [12.86, 1.78, 7.15], [6.6, 6.33, 11.75]], "Si": [[4.13, 0.56, 10.92], [3.25, 9.97, 2.31], [12.27, 11.01, 9.71], [11.0, 7.34, 7.6], [0.38, 5.65, 5.01], [3.12, 4.32, 3.44], [9.89, 10.82, 10.08], [10.63, 12.48, 7.0], [0.93, 9.86, 1.97], [9.48, 1.76, 5.11], [3.86, 2.74, 1.72], [2.98, 12.74, 5.13], [6.18, 11.75, 12.0], [6.33, 11.37, 3.18], [9.86, 11.87, 12.22], [0.96, 8.36, 0.12], [8.75, 11.84, 8.23], [8.16, 11.34, 4.72], [10.56, 5.13, 0.61], [7.09, 9.25, 2.58], [12.38, 9.16, 8.23], [11.28, 2.92, 5.97], [13.36, 11.91, 3.66], [7.35, 8.47, 11.67], [13.27, 6.64, 13.37], [11.46, 0.35, 8.38], [2.54, 6.44, 2.53], [9.25, 3.34, 2.23], [3.87, 8.08, 3.5], [9.59, 0.35, 11.67], [4.51, 0.12, 7.26], [4.1, 13.59, 1.52], [13.23, 3.22, 12.57], [5.04, 5.76, 10.14], [4.35, 12.22, 13.4], [3.42, 5.66, 7.09], [4.02, 11.97, 3.2], [2.37, 3.97, 10.28], [9.8, 13.16, 4.93], [6.42, 13.71, 10.81], [9.48, 8.52, 10.49], [12.04, 5.16, 5.9], [7.84, 0.06, 8.95], [9.68, 1.44, 9.57], [1.7, 7.14, 6.43], [4.0, 2.84, 11.57], [7.93, 11.33, 13.46], [11.77, 8.17, 10.7], [12.72, 10.01, 11.74], [10.75, 1.57, 13.27]]}}, "density": {"method": "The volume that VASP's r²SCAN+rVV10 gave after the learned potential's quench.", "known_error": "It was about 4% under the measured density in 32 chalcogenide glasses and films.", "g_per_cm3": 3.37}, "thermal_conductivity": {"method": "Calculated by the harmonic theory of Allen and Feldman, in r²SCAN+rVV10 without spin, by our plane-wave PAW DFT code. That relaxed the cell's atoms again at its volume, to 0.003 eV/Å, and found its force constants by perturbation theory, at 300 eV and Γ. They were interpolated to 4×4×4 wavevectors, with the long-ranged forces of the Born charges. A mode's diffusivity sums its couplings to the others by the heat flux, and we gave that sum's delta function a Gaussian's standard deviation of 0.61 meV, which is four spacings of the lower half of the modes. The modes have Bose–Einstein statistics, and the structure is frozen at every temperature. Anharmonicity, the long free paths of sound waves, any electrons' heat and a film's interfaces are left out.", "known_error": "It usually reads low, and it failed its check on changes. For about 35 chalcogenide glasses and films at room temperature, it gave a median of about 0.75 of the measured value, and 0.6 to 1.15 for eight in ten. Most bulk selenides read about 0.7, as did Ge₂Sb₂Te₅, the best-measured film, while one laboratory's films and two Te-rich glasses mostly read high. It followed the changes among bulk Ge–Ga–Se glasses, but among like tellurides it did worse than assuming none. Other temperatures are unchecked, and many such glasses soften or crystallise below 600 K.", "at_300_k_w_per_m_k": 0.229, "along_x_y_and_z_at_300_k_w_per_m_k": [0.196, 0.24, 0.249], "by_temperature_w_per_m_k": {"100 K": 0.176, "150 K": 0.201, "200 K": 0.215, "250 K": 0.223, "300 K": 0.229, "400 K": 0.234, "500 K": 0.237, "600 K": 0.239}}, "dielectric_response": {"method": "Perturbation theory in r²SCAN+rVV10 by our DFT code, on one shifted k-point, with the ions' part from the harmonic modes at Γ. One soft mode can dominate that part in a cell.", "known_error": "These weren't checked against measurements, and defect levels in a quenched cell's gap can inflate them. In 99 chalcogenide cells the electronic constant was a median 6% above that of a method in VASP, and the static one 9%.", "electronic_dielectric_constant": 7.36, "static_dielectric_constant": 9.67, "mean_born_charges_e": {"Se": -1.39, "Si": 1.39}}, "run_times": ["r²SCAN+rVV10 relaxation, perturbation theory with a field and Allen–Feldman sums in our DFT code (100 atoms): 616 s on 16 vCPUs (AMD EPYC)."]}